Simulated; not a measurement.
{"property": "core-level binding energies and their shifts (XPS)", "molecule": "MgCp2", "molecule_name": "bis(cyclopentadienyl)magnesium", "structure_from": "One conformer of a single free molecule, which r²SCAN+rVV10 in our DFT code relaxed from the learned potential OrbMol's. Some such vapours are largely dimers, and some of these compounds may never have been made.", "series": ["Core levels of compounds of Mg, as free molecules, changing the ligands", "Core levels of the compounds MCp2, as free molecules, changing the central atom M"], "definition": "A binding energy is the energy that takes one electron out of that atom's core shell, with the other electrons relaxed and the nuclei held, as in the main line of an X-ray photoelectron spectrum (XPS). It counts from the vacuum level. A shift is this line less the other, so that a positive one is a higher binding energy. Its initial-state part is the change in the depth of the shell's Kohn–Sham level without a hole, and its final-state part is the rest, which is negative where the hole is better screened. Satellites, multiplets and vibrations are left out.", "method": "Plane-wave PAW DFT in VASP 6.6.1, in r²SCAN, HSE06, RPBE and PBEsol, all on that one structure, with a cutoff of 450 eV, real-space projectors, Gaussian smearing of 0.05 eV and a cube 17 Å wide, with the Coulomb kernel cut off. The PAW files are Mg_GW, C and H. Each energy is the difference of two self-consistent total energies, with and without the hole (ΔSCF). The hole is spherical and has no spin, and the rest of the core is frozen. The runs have no spin. The electron leaves the molecule. With a hole the bands' fillings are held, with few or no empty bands, so VASP's warnings of too few bands and of their order are expected. The energy is minimised until a step gains under 3 meV, or for at most 40 steps (twice, if those still gain over 30), in PBEsol from the ground state's orbitals, and then in each other functional from the last one's. That aims at the state which grows out of the ground state, though where the hole pulls an empty level down, electrons can drift into it. Charges are Bader's, from critic2, and count the hole's own. They're only a rough guide to a shift, since a hole makes its atom's basin swell, and the border between two atoms of one element moves easily.", "scale": "The calculation gives only differences, so each functional is made to match one measured line of each element, which no shift depends on: Mg 2p3/2 at 49.5 eV from the Fermi level in magnesium (as given by the X-Ray Data Booklet), with HSE06 made to match r²SCAN on MgCp2 gas instead; C 1s at 290.84 eV in CH4 gas (as given by Wang and Chong, 2025). ", "known_errors": "Our lab check was on free molecules. r²SCAN missed 90 measured shifts between two gases or two atoms of one by 0.14 eV on average, or 7% of their mean size (HSE06 by 0.16 eV, RPBE by 0.21 eV and PBEsol by 0.17 eV), and by 0.8 at most, and had the right sign in 86 of the 86 of 0.2 eV or more. That met our own marks. It didn't cover all of this molecule's elements. The scale of Mg is set in a metallic crystal, and carries over to other materials less well. On such scales r²SCAN's binding energies of gases were off from measurements by -0.1 to +0.1 eV for Sn, -1.2 to -0.3 eV for Ti, -1.1 to -0.3 eV for Cr, +0.3 to +0.4 eV for Fe and +0.2 to +0.9 eV for Co (at most 0.3%), and no other element was tested. A distance between such a line and another element's has that error too, and shifts between like compounds should be surer. On the molecules by which we chose the PAW files, r²SCAN's shifts differed on average from those of all-electron PySCF, whose whole core relaxes, by 0.29 eV for Mg (12%; 4 molecules; 0.07 eV in the final-state part alone) and 0.05 eV for C (1%; 10 molecules; 0.03 eV in the final-state part alone). A line also depends on its structure: bonds 0.02 Å shorter moved one molecule's Hf 4f by 0.22 eV.", "lines": [{"line": "Mg 2p3/2", "atom": "Mg1", "which_is": "Mg bonded to 10 C", "atoms_like_it_with_itself": 1, "bond_lengths_ang": {"C": "2.32 to 2.32"}, "binding_energy_eV": {"r²SCAN": 56.66, "HSE06": 56.66, "RPBE": 56.52, "PBEsol": 56.5}, "in_r²SCAN": {"bader_charge_without_and_with_the_hole_e": [1.65, 2.09]}}, {"line": "C 1s", "atom": "C2", "which_is": "C bonded to H, 2 C and Mg", "atoms_like_it_with_itself": 10, "bond_lengths_ang": {"H": [1.08], "C": [1.42, 1.42], "Mg": [2.32]}, "binding_energy_eV": {"r²SCAN": 289.97, "HSE06": 290.01, "RPBE": 289.89, "PBEsol": 290.08}, "shifts": [{"from": "free CH4's C bonded to 4 H", "eV": {"r²SCAN": -0.87, "HSE06": -0.83, "RPBE": -0.95, "PBEsol": -0.76}, "initial-state_part_in_r²SCAN_eV": 0.53, "final-state_part_in_r²SCAN_eV": -1.4}], "in_r²SCAN": {"bader_charge_without_and_with_the_hole_e": [-0.22, -1.3]}}], "agreement_of_the_functionals": {"shifts_whose_sign_they_agree_on": 1, "shifts_whose_sign_they_disagree_on": 0, "their_mean_span": "0.19 eV, or 22% of the shifts' mean size"}, "structure": {"about": "In Å. The atoms with lines are numbered.", "atoms": ["Mg1 0.00 0.00 0.00", "C2 1.35 1.87 -0.27", "C -0.38 -2.17 -0.72", "C -0.59 -1.31 -1.83", "C -1.69 -0.47 -1.52", "C -2.16 -0.82 -0.23", "C -1.35 -1.87 0.26", "H 0.38 -2.94 -0.66", "H -0.02 -1.30 -2.75", "H -2.11 0.29 -2.16", "H -3.00 -0.37 0.29", "H -1.46 -2.37 1.22", "C 0.38 2.17 0.72", "C 0.59 1.31 1.82", "C 1.69 0.47 1.52", "C 2.16 0.81 0.23", "H 1.47 2.36 -1.22", "H -0.37 2.94 0.65", "H 0.02 1.31 2.74", "H 2.11 -0.29 2.17", "H 3.00 0.36 -0.28"]}, "run_times": ["the ground state of a molecule in VASP, in PBEsol and then RPBE and then r²SCAN and then HSE06 (21 atoms): 229 s on 16 vCPUs (AMD EPYC).", "a core hole of a molecule in VASP, in PBEsol and then RPBE and then r²SCAN and then HSE06, 2 runs (21 atoms): 195 to 209 s each on 16 vCPUs (AMD EPYC)."]}